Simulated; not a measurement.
{"material": "amorphous SiO₂/largely crystalline HfO₂ with an oxide layer of 50% Gd and 50% Y", "family": "dipole layers between amorphous silica and largely crystalline hafnia", "design": {"dopant": "Y", "codopant": "Gd", "share": 50}, "added_cations_1e14_per_cm2": {"Gd": 3.63, "Y": 3.63}, "method": "Learned potentials made this structure. NEP89 quenched the two films, and PET-MAD relaxed them, and then, with every mass set to 25 u, melted the middle of the stack at 5000 K, held it at 3200 K for 4.5 ps, cooled it to 1400 K in 9 ps and then to 100 K, and relaxed it. r²SCAN in VASP at 420 eV (PAW, Γ point, dipole correction) then relaxed it for up to 12 steps, towards 0.12 eV/Å. Atoms tagged 0 stayed where the potentials put them, and those tagged 2 moved as one body. A threshold shift is the vacuum step of a blank, which is the same stack with a layer of HfO₂, less this stack's. The learned potential is poor for open 4f shells, so it melted Y in place of Gd, and only the DFT relaxation tells the two apart. There Gd is trivalent, with its 4f electrons held in the core, so their levels are left out of the gap. Our DFT code has no PAW file of Eu, Gd or Yb with 4f in the core, so VASP calculated these cells. The undoped ones are our DFT code's.", "check_against_measurements": "This method missed its check: for six elements, differences between mean shifts were 0.32 V off, where 0.25 was allowed and predicting no change gives 0.44. That supports a large change's direction, and not its size. The other quantities are unchecked. Measured with Gd alone, in other stacks: about −0.35 V from a cap of unknown dose, though +0.11 V without the gate's silicon overlayer (Caraveo-Frescas et al., Applied Physics Letters, 2012). Measured with Y alone, in other stacks: −0.14 V for 0.1 nm of its oxide, and −0.22 V for 0.7 nm (Zheng et al., IEEE Transactions on Electron Devices, 2022).", "limits": "There is no silicon channel, gate metal or fixed charge, and the layer was put at the interface by hand. The potentials have no explicit long-range electrostatics. PET-MAD's energies favour large dipoles more than r²SCAN's do, so it probably exaggerates differences between layers. The slab's free faces can set its gap. The melt's height is fixed by an assumed volume for each oxide, which the added thickness mostly repeats.", "note": "This is one small glass. Its step scatters from glass to glass by 0.6 to 1.2 V, depending on the layer, so only the mean of many is a prediction. A state's shares are of its weight inside VASP's PAW spheres, and another division would give other shares.", "zero_of_the_shifts": "The blank only adds HfO₂ to HfO₂, which should shift nothing, yet its vacuum step lies 0.26 ± 0.05 V from that of the stack with no layer, for an unknown cause. So the zero of these shifts is unsure by about that much, and those from the blank were mostly more negative than the measured ones.", "threshold_shift_of_all_cells_V": {"mean": -0.5, "standard_error": 0.072, "cells": 128, "mean_from_the_stack_with_no_layer": -0.236}, "r2SCAN": {"vacuum_step_hafnia_less_silica_eV": -0.861, "slab_gap_eV": 4.351, "highest_filled_state_shares": {"Si": 0.01, "O": 0.96, "Hf": 0.0, "Y": 0.03, "Gd": 0.01}, "lowest_empty_state_shares": {"Si": 0.01, "O": 0.17, "Hf": 0.74, "Y": 0.04, "Gd": 0.04}, "threshold_shift_V": -0.512, "largest_force_left_eV_per_angstrom": 0.089, "dopants": {"Gd": {"effective_coordination_number": 4.83, "oxygen_bond_angstrom": 2.259, "share_of_its_oxygens_on_Si": 0.55, "share_of_its_oxygens_on_Hf": 0.5}, "Y": {"effective_coordination_number": 5.12, "oxygen_bond_angstrom": 2.292, "share_of_its_oxygens_on_Si": 0.78, "share_of_its_oxygens_on_Hf": 0.28}}, "Si_O_Si_bridges": 37, "oxygens_on_one_Si": 22, "O_O_bonds": 0}, "structure_from_the_learned_potentials": {"cell_angstrom": [10.5, 10.5, 29.0], "elements": "Si Si Si O Si O Si O O O O Si Si Si Si O O Si O Si Si O O Si O Si O O Si O O Si O Si O Si Si O Si Si Si O O O O O O O O Si O O O O Si O O O O O O O O O O O O O O O O O O Hf Hf O O O O O O O O O Hf O O O O O O O O Hf O O O Hf O Hf O O Hf O Hf Hf Hf O O O Hf O O Hf Hf O O Hf O O Hf Hf O O O Hf Hf O O Hf Hf O Hf O O O O Hf Hf O O Hf O O O O O Y Gd Y O O Gd O Gd Gd O O Y O O O Y O", "tags": "10111100011101110101110110100110100001000111000001010100100100000101011121111211211122212221211122121122112222222211222211212111121121211212122111111111111111111111", "positions_angstrom": [[4.474, 5.748, 16.075], [4.583, 10.281, 6.068], [4.52, 6.004, 10.482], [4.097, 9.619, 15.878], [9.032, 7.447, 11.996], [8.392, 3.918, 10.032], [7.96, 3.932, 8.454], [3.571, 0.845, 5.31], [2.392, 4.998, 7.572], [8.293, 1.509, 12.333], [5.651, 6.892, 9.628], [0.02, 6.315, 15.466], [2.43, 1.911, 5.827], [3.704, 0.492, 16.697], [4.913, 2.928, 10.42], [2.905, 0.449, 9.588], [4.439, 0.126, 7.671], [2.232, 2.248, 12.172], [9.932, 1.533, 7.326], [7.464, 1.104, 11.001], [1.842, 10.136, 10.534], [4.343, 6.766, 11.879], [4.771, 2.489, 8.849], [4.101, 8.569, 14.618], [5.081, 4.519, 10.589], [3.667, 1.329, 8.472], [3.131, 6.163, 9.678], [2.744, 3.464, 5.399], [8.448, 7.494, 6.625], [0.362, 7.728, 16.094], [1.542, 0.817, 11.654], [3.612, 7.319, 6.355], [1.004, 3.347, 12.277], [7.721, 10.218, 5.886], [0.664, 5.128, 5.706], [2.115, 6.365, 8.404], [6.062, 6.389, 8.094], [6.83, 4.189, 14.026], [2.249, 4.91, 5.947], [8.604, 1.15, 8.18], [9.87, 1.815, 5.722], [6.288, 2.242, 10.845], [2.751, 8.96, 11.188], [0.593, 9.371, 9.707], [9.361, 3.34, 5.385], [0.924, 1.578, 5.258], [7.606, 2.42, 7.995], [9.434, 7.773, 7.903], [8.337, 8.736, 5.584], [10.21, 7.979, 9.316], [4.711, 6.505, 7.233], [4.724, 0.182, 18.013], [7.852, 10.403, 7.499], [9.018, 7.694, 10.367], [9.651, 4.77, 6.129], [9.295, 4.494, 7.701], [0.78, 6.73, 9.254], [6.132, 10.405, 5.541], [3.072, 6.178, 5.299], [8.873, 5.95, 15.377], [4.128, 8.732, 5.769], [7.008, 7.414, 7.319], [8.808, 6.131, 5.794], [6.715, 4.896, 8.083], [2.352, 7.602, 7.365], [8.681, 5.914, 12.445], [8.712, 0.802, 5.143], [2.648, 8.329, 14.095], [2.51, 1.845, 7.454], [8.568, 0.893, 9.784], [9.588, 6.625, 18.288], [3.515, 2.567, 11.171], [8.751, 1.611, 23.784], [3.492, 6.998, 19.551], [8.606, 10.474, 19.555], [1.965, 3.595, 18.626], [4.675, 8.567, 20.207], [8.721, 3.362, 21.829], [1.669, 6.474, 19.172], [9.965, 1.669, 20.19], [1.067, 8.597, 23.857], [7.502, 0.178, 17.659], [6.921, 2.231, 15.743], [10.014, 4.877, 20.22], [4.876, 5.099, 22.313], [8.755, 8.603, 23.793], [8.718, 10.35, 21.837], [9.968, 3.184, 18.102], [5.996, 3.352, 22.017], [3.506, 1.604, 23.796], [8.724, 6.861, 21.828], [0.629, 5.076, 16.406], [0.751, 6.855, 22.028], [3.556, 3.145, 19.743], [4.948, 3.26, 18.317], [10.195, 10.483, 18.225], [3.507, 8.594, 23.784], [7.465, 6.852, 23.41], [7.096, 8.736, 15.39], [10.131, 5.107, 22.315], [7.393, 5.084, 19.948], [0.836, 5.898, 14.073], [7.46, 3.357, 23.41], [3.472, 6.833, 21.836], [0.483, 5.04, 18.448], [3.635, 10.323, 19.78], [10.131, 8.602, 22.326], [3.466, 10.356, 21.839], [3.467, 3.343, 21.83], [3.505, 5.09, 23.79], [10.132, 1.605, 22.322], [1.064, 1.605, 23.852], [1.062, 5.105, 23.848], [7.463, 10.354, 23.418], [8.294, 7.065, 19.72], [4.501, 1.771, 16.136], [0.744, 3.355, 22.031], [2.216, 10.35, 23.427], [6.316, 8.6, 23.841], [0.745, 10.352, 22.044], [8.599, 3.382, 19.69], [6.028, 5.064, 18.439], [6.31, 5.103, 23.839], [2.261, 1.349, 19.812], [8.752, 5.111, 23.78], [0.789, 1.659, 18.502], [6.38, 1.843, 17.694], [5.601, 1.32, 13.492], [4.721, 1.549, 20.271], [2.215, 6.846, 23.42], [8.092, 3.923, 15.562], [2.583, 8.853, 18.865], [4.875, 1.604, 22.319], [9.841, 8.608, 20.151], [6.313, 1.61, 23.842], [7.398, 8.889, 19.528], [7.407, 1.745, 19.572], [4.883, 8.598, 22.317], [5.198, 2.798, 14.527], [5.99, 10.354, 22.033], [6.636, 10.23, 11.282], [2.215, 3.351, 23.418], [5.997, 6.849, 22.019], [4.478, 5.15, 20.064], [4.122, 6.22, 17.639], [2.916, 2.4, 13.669], [7.811, 8.263, 12.749], [4.969, 8.862, 11.323], [7.147, 6.825, 14.298], [7.116, 10.276, 13.677], [6.745, 6.909, 18.267], [5.148, 9.037, 13.461], [1.882, 7.226, 12.537], [6.003, 5.178, 16.282], [0.532, 8.395, 18.16], [6.353, 8.89, 17.421], [4.756, 7.142, 15.208], [2.192, 0.832, 17.087], [1.392, 3.829, 14.589], [10.474, 8.01, 12.416], [3.635, 4.639, 15.256], [9.638, 3.342, 14.531], [9.082, 3.706, 12.113], [7.499, 3.684, 17.774]]}, "structure_after_r2SCAN": {"cell_angstrom": [10.5, 10.5, 29.0], "elements": "Si Si Si O Si O Si O O O O Si Si Si Si O O Si O Si Si O O Si O Si O O Si O O Si O Si O Si Si O Si Si Si O O O O O O O O Si O O O O Si O O O O O O O O O O O O O O O O O O Hf Hf O O O O O O O O O Hf O O O O O O O O Hf O O O Hf O Hf O O Hf O Hf Hf Hf O O O Hf O O Hf Hf O O Hf O O Hf Hf O O O Hf Hf O O Hf Hf O Hf O O O O Hf Hf O O Hf O O O O O Y Gd Y O O Gd O Gd Gd O O Y O O O Y O", "tags": "10111100011101110101110110100110100001000111000001010100100100000101011121111211211122212221211122121122112222222211222211212111121121211212122111111111111111111111", "positions_angstrom": [[4.644, 5.483, 15.942], [4.583, 10.281, 6.068], [4.55, 5.939, 10.465], [4.231, 9.337, 15.779], [9.112, 7.417, 11.939], [8.376, 3.904, 10.029], [7.96, 3.932, 8.454], [3.571, 0.845, 5.31], [2.392, 4.998, 7.572], [8.328, 1.406, 12.322], [5.652, 6.872, 9.621], [0.063, 6.107, 15.317], [2.43, 1.911, 5.827], [3.834, 0.23, 16.545], [4.974, 2.866, 10.418], [2.902, 0.434, 9.563], [4.439, 0.126, 7.671], [2.31, 2.109, 12.147], [9.932, 1.533, 7.326], [7.508, 1.012, 10.984], [1.892, 10.049, 10.499], [4.414, 6.672, 11.872], [4.771, 2.489, 8.849], [4.238, 8.308, 14.51], [5.124, 4.462, 10.574], [3.667, 1.329, 8.472], [3.139, 6.12, 9.686], [2.744, 3.464, 5.399], [8.448, 7.494, 6.625], [0.365, 7.563, 15.86], [1.617, 0.682, 11.665], [3.612, 7.319, 6.355], [1.112, 3.228, 12.235], [7.721, 10.218, 5.886], [0.664, 5.128, 5.706], [2.115, 6.365, 8.404], [6.062, 6.389, 8.094], [6.944, 3.899, 13.822], [2.249, 4.91, 5.947], [8.604, 1.15, 8.18], [9.87, 1.815, 5.722], [6.344, 2.161, 10.811], [2.831, 8.86, 11.081], [0.622, 9.336, 9.668], [9.361, 3.34, 5.385], [0.924, 1.578, 5.258], [7.606, 2.42, 7.995], [9.434, 7.773, 7.903], [8.337, 8.736, 5.584], [10.22, 7.967, 9.305], [4.711, 6.505, 7.233], [4.872, -0.034, 17.854], [7.852, 10.403, 7.499], [9.005, 7.682, 10.327], [9.651, 4.77, 6.129], [9.295, 4.494, 7.701], [0.782, 6.703, 9.255], [6.132, 10.405, 5.541], [3.072, 6.178, 5.299], [8.932, 5.7, 15.282], [4.128, 8.732, 5.769], [7.008, 7.414, 7.319], [8.808, 6.131, 5.794], [6.715, 4.896, 8.083], [2.352, 7.602, 7.365], [8.707, 5.891, 12.384], [8.712, 0.802, 5.143], [2.785, 8.079, 13.981], [2.51, 1.845, 7.454], [8.624, 0.878, 9.77], [9.817, 6.33, 18.125], [3.599, 2.477, 11.18], [8.968, 1.312, 23.582], [3.692, 6.713, 19.404], [8.796, 10.188, 19.383], [2.17, 3.298, 18.44], [4.896, 8.291, 20.006], [8.938, 3.063, 21.628], [1.899, 6.171, 18.994], [10.171, 1.385, 20.011], [1.284, 8.298, 23.656], [7.643, -0.107, 17.543], [7.006, 1.938, 15.575], [10.226, 4.592, 20.037], [5.093, 4.8, 22.112], [8.972, 8.304, 23.592], [8.935, 10.052, 21.636], [10.176, 2.92, 17.933], [6.212, 3.054, 21.816], [3.722, 1.305, 23.594], [8.941, 6.562, 21.627], [0.781, 4.926, 16.265], [0.968, 6.557, 21.827], [3.754, 2.844, 19.557], [5.146, 2.98, 18.147], [10.356, 10.231, 18.059], [3.724, 8.296, 23.582], [7.682, 6.554, 23.209], [7.204, 8.583, 15.344], [10.348, 4.808, 22.114], [7.602, 4.773, 19.784], [0.851, 5.684, 13.912], [7.677, 3.058, 23.208], [3.689, 6.534, 21.634], [0.706, 4.759, 18.282], [3.814, 10.041, 19.605], [10.348, 8.303, 22.125], [3.683, 10.057, 21.638], [3.684, 3.045, 21.629], [3.722, 4.791, 23.588], [10.349, 1.306, 22.121], [1.282, 1.306, 23.651], [1.279, 4.806, 23.646], [7.68, 10.056, 23.216], [8.528, 6.758, 19.54], [4.573, 1.523, 15.964], [0.96, 3.056, 21.83], [2.433, 10.052, 23.226], [6.533, 8.301, 23.64], [0.962, 10.053, 21.842], [8.811, 3.1, 19.512], [6.23, 4.775, 18.304], [6.527, 4.805, 23.638], [2.464, 1.065, 19.628], [8.969, 4.812, 23.579], [0.97, 1.388, 18.346], [6.556, 1.557, 17.559], [5.596, 1.089, 13.336], [4.921, 1.253, 20.08], [2.432, 6.548, 23.219], [8.112, 3.693, 15.431], [2.814, 8.55, 18.684], [5.092, 1.305, 22.118], [10.057, 8.317, 19.969], [6.53, 1.311, 23.641], [7.634, 8.577, 19.377], [7.622, 1.477, 19.408], [5.1, 8.3, 22.116], [5.24, 2.558, 14.387], [6.208, 10.055, 21.832], [6.708, 10.122, 11.194], [2.432, 3.052, 23.217], [6.214, 6.55, 21.818], [4.694, 4.853, 19.889], [4.347, 5.956, 17.509], [2.998, 2.209, 13.643], [7.976, 8.265, 12.751], [5.039, 8.799, 11.276], [7.247, 6.716, 14.188], [7.22, 10.185, 13.696], [6.994, 6.582, 18.1], [5.316, 8.802, 13.4], [1.976, 6.99, 12.396], [6.166, 4.88, 16.119], [0.73, 8.149, 17.941], [6.426, 8.596, 17.368], [4.911, 6.887, 15.095], [2.311, 0.512, 16.943], [1.449, 3.638, 14.493], [10.6, 7.9, 12.263], [3.771, 4.406, 15.125], [9.704, 3.18, 14.441], [9.02, 3.638, 12.126], [7.677, 3.392, 17.6]]}, "run_times": ["melt and quench of 2 cells with the learned potential PET-MAD, 64 runs (164 atoms): 1,919 to 4,267 s each on 4 vCPUs (AMD EPYC, Intel Xeon).", "r²SCAN relaxation in VASP, 128 runs (164 atoms): 941 to 3,904 s each on 16 vCPUs (AMD EPYC, Intel Xeon).", "HSE06 single point in VASP, 4 runs (164 atoms): 1,253 to 2,311 s each on 16 vCPUs (AMD EPYC, Intel Xeon)."]}